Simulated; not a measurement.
{"formula": "Ca4AgIn", "space_group": "P2_1/m", "property": "Bader charges", "method": {"name": "r²SCAN, with Bader's analysis of the density", "program": "our DFT code", "known_error": "In our tests on over 100 crystals, our DFT code's and VASP's mean charges of an element differed by 0.01 e in the median, and by about 0.3 e at most, in perchlorates, where our DFT code's match a calculation with all the electrons."}, "notes": ["A Bader charge is not an oxidation state: in a salt it's usually smaller, and in an alloy it also counts how the atoms share the space.", "Our own script averages the atoms' charges, and gives any maximum of the density on a bond between two like atoms of a non-metal or metalloid to those atoms.", "Electrons between the atoms, as in an electride, count as an atom's unless the density has a maximum there."], "values": {"mean_charges_e": {"Ca": 1.23, "Ag": -2.21, "In": -2.71}, "mean_basin_volumes_Å3": {"Ca": 18.3, "Ag": 52.4, "In": 63.3}}, "structure": {"cell": {"a": 5.769, "b": 7.403, "c": 8.99, "beta": 100.32}, "sites": [["Ca", "2e", 0.1526, 0.25, 0.0667], ["Ca", "2e", 0.7817, 0.25, 0.6245], ["Ca", "4f", 0.3148, 0.5131, 0.7344], ["Ag", "2e", 0.6329, 0.25, 0.9548], ["In", "2e", 0.2293, 0.25, 0.4238]], "relaxed_in": "r²SCAN", "starting_structure": "a calculated one from the Alexandria database"}, "ground_state": {"method": "r²SCAN", "program": "our DFT code", "energy_above_hull_meV_per_atom": 70, "magnetic_order": "none"}, "run_times": {"this_property": ["Our DFT code, r²SCAN single point with Bader charges (12 atoms, 270 k-points): 21 s on 16 vCPUs (AMD EPYC)."]}}